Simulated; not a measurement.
{"material": "amorphous Ta₂Ti₂O₉ on GaN", "family": "amorphous insulators on GaN and silicon carbide", "design": {"channel": "GaN", "host": "Ta", "guest": "Ti", "share": 0.5, "nitrogen": 0}, "what": "one periodic stack of amorphous Ta₂Ti₂O₉ and GaN(0001), with two interfaces", "formula": "Ga120Ta16Ti16H18N120O81", "method": "Quenched from the melt with the learned potential PET-MAD, and partly relaxed in r²SCAN with the channel's inner planes held. The barriers use this stack's line-up, HSE06 edges for the channel, and dielectric-dependent PBE0 edges for the vibrating glass. The channel is two mirrored halves, whose backs are capped with hydrogen and face each other across a gap.", "check_against_measurements": {"summary": "Barriers for holes were compared with 18 photoemission values from three groups, mostly of simple oxides on GaN. A change of insulator within one group's values was 0.63 eV off, against 1.03 eV for predicting no change, but among the metal oxides alone it was hardly better than predicting no change. Barriers for electrons failed the same check (1.6 eV off, no better than no change), and oxynitrides, the interface's own dipole and the other properties are unchecked.", "properties": {"barrier for holes": {"bar": "missed, with an error in a change of 0.63 eV, where 0.5 was allowed and predicting no change gives 1.03", "least_change_taken_as_resolved": "0.65 eV"}}, "failed": {"barrier for electrons": "an error in a change of 1.63 eV, against a bar of 0.50 and 1.60 for predicting no change"}}, "caveats": ["The hybrid's gaps of these glasses can miss those of real films by about 2 eV either way. Silica's is 9.9 eV against a measured 8.9 (Afanas'ev and Stesmans, 2000), and MgO's barriers on GaN are 2.3 eV for holes and 0.1 for electrons, against a measured 1.2 and 2.8 (Supardan and colleagues, 2019)."], "caution": "Some of these results are doubtful; see the notes after them.", "against_photoemission": "This very pair wasn't compared. In the check's Ta₂O₅ on GaN, the insulator's conduction edge over the channel's valence edge is 0.78 eV above one group's measured value, and the barrier for holes is 0.44 eV above one group's measured value. In the check's TiO₂ on GaN, the insulator's conduction edge over the channel's valence edge is 0.53 eV above one group's measured value, and the barrier for holes is 0.34 eV above one group's measured value. This design may miss by another amount.", "quench_ps": 14.1, "barriers_ev": {"electrons": 0.835, "holes": 1.163}, "r2scan_gap_at_one_k_point_ev": 2.429, "largest_force_left_ev_angstrom": 0.069, "structure_from_learned_potential": {"lattice_angstrom": [[9.567, 5.524, 0.0], [-9.567, 5.524, 0.0], [0.0, 0.0, 45.288]], "sites_fractional": [["Ga", 0.9946, 0.4941, 0.6164], ["Ga", 0.167, 0.8323, 0.6202], ["Ga", 0.9978, 0.002, 0.62], ["Ga", 0.1651, 0.3351, 0.6152], ["Ga", 0.3301, 0.6662, 0.6194], ["Ga", 0.332, 0.1627, 0.6177], ["Ga", 0.4933, 0.494, 0.6227], ["Ga", 0.6574, 0.8275, 0.6215], ["Ga", 0.4992, 0.9982, 0.6168], ["Ga", 0.6635, 0.3288, 0.6182], ["Ga", 0.8317, 0.6638, 0.624], ["Ga", 0.8319, 0.1644, 0.6176], ["N", 0.1628, 0.6639, 0.6049], ["N", 0.3304, 0.9949, 0.604], ["N", 0.1662, 0.1655, 0.6047], ["N", 0.3353, 0.5028, 0.6053], ["N", 0.4961, 0.8294, 0.6044], ["N", 0.4984, 0.3332, 0.6055], ["N", 0.6637, 0.662, 0.6086], ["N", 0.8262, 0.9926, 0.606], ["N", 0.6659, 0.1646, 0.6037], ["N", 0.8284, 0.4997, 0.6058], ["N", 0.997, 0.8322, 0.6079], ["N", 0.9957, 0.33, 0.6025], ["Ga", 0.167, 0.667, 0.5621], ["Ga", 0.3326, 0.9987, 0.5616], ["Ga", 0.1665, 0.1658, 0.5617], ["Ga", 0.3351, 0.5015, 0.5622], ["Ga", 0.4999, 0.8325, 0.5619], ["Ga", 0.4999, 0.3341, 0.5624], ["Ga", 0.6665, 0.6658, 0.5641], ["Ga", 0.8319, 0.9983, 0.5626], ["Ga", 0.6668, 0.1666, 0.5614], ["Ga", 0.8323, 0.5008, 0.5624], ["Ga", 0.9992, 0.8326, 0.5635], ["Ga", 0.999, 0.3329, 0.5606], ["N", 0.0, 0.5, 0.5481], ["N", 0.1667, 0.8333, 0.5481], ["N", 0.0, 0.0, 0.5481], ["N", 0.1667, 0.3333, 0.5481], ["N", 0.3333, 0.6667, 0.5481], ["N", 0.3333, 0.1667, 0.5481], ["N", 0.5, 0.5, 0.5481], ["N", 0.6667, 0.8333, 0.5481], ["N", 0.5, 0.0, 0.5481], ["N", 0.6667, 0.3333, 0.5481], ["N", 0.8333, 0.6667, 0.5481], ["N", 0.8333, 0.1667, 0.5481], ["Ga", 0.0, 0.5, 0.5048], ["Ga", 0.1667, 0.8333, 0.5048], ["Ga", 0.0, 0.0, 0.5048], ["Ga", 0.1667, 0.3333, 0.5048], ["Ga", 0.3333, 0.6667, 0.5048], ["Ga", 0.3333, 0.1667, 0.5048], ["Ga", 0.5, 0.5, 0.5048], ["Ga", 0.6667, 0.8333, 0.5048], ["Ga", 0.5, 0.0, 0.5048], ["Ga", 0.6667, 0.3333, 0.5048], ["Ga", 0.8333, 0.6667, 0.5048], ["Ga", 0.8333, 0.1667, 0.5048], ["N", 0.1667, 0.6667, 0.4907], ["N", 0.3333, 1.0, 0.4907], ["N", 0.1667, 0.1667, 0.4907], ["N", 0.3333, 0.5, 0.4907], ["N", 0.5, 0.8333, 0.4907], ["N", 0.5, 0.3333, 0.4907], ["N", 0.6667, 0.6667, 0.4907], ["N", 0.8333, 1.0, 0.4907], ["N", 0.6667, 0.1667, 0.4907], ["N", 0.8333, 0.5, 0.4907], ["N", 0.0, 0.8333, 0.4907], ["N", 1.0, 0.3333, 0.4907], ["Ga", 0.1667, 0.6667, 0.4475], ["Ga", 0.3333, 1.0, 0.4475], ["Ga", 0.1667, 0.1667, 0.4475], ["Ga", 0.3333, 0.5, 0.4475], ["Ga", 0.5, 0.8333, 0.4475], ["Ga", 0.5, 0.3333, 0.4475], ["Ga", 0.6667, 0.6667, 0.4475], ["Ga", 0.8333, 1.0, 0.4475], ["Ga", 0.6667, 0.1667, 0.4475], ["Ga", 0.8333, 0.5, 0.4475], ["Ga", 0.0, 0.8333, 0.4475], ["Ga", 1.0, 0.3333, 0.4475], ["N", 0.0, 0.5, 0.4334], ["N", 0.1667, 0.8333, 0.4334], ["N", 0.0, 0.0, 0.4334], ["N", 0.1667, 0.3333, 0.4334], ["N", 0.3333, 0.6667, 0.4334], ["N", 0.3333, 0.1667, 0.4334], ["N", 0.5, 0.5, 0.4334], ["N", 0.6667, 0.8333, 0.4334], ["N", 0.5, 0.0, 0.4334], ["N", 0.6667, 0.3333, 0.4334], ["N", 0.8333, 0.6667, 0.4334], ["N", 0.8333, 0.1667, 0.4334], ["Ga", 0.0, 0.5, 0.3901], ["Ga", 0.1667, 0.8333, 0.3901], ["Ga", 0.0, 0.0, 0.3901], ["Ga", 0.1667, 0.3333, 0.3901], ["Ga", 0.3333, 0.6667, 0.3901], ["Ga", 0.3333, 0.1667, 0.3901], ["Ga", 0.5, 0.5, 0.3901], ["Ga", 0.6667, 0.8333, 0.3901], ["Ga", 0.5, 0.0, 0.3901], ["Ga", 0.6667, 0.3333, 0.3901], ["Ga", 0.8333, 0.6667, 0.3901], ["Ga", 0.8333, 0.1667, 0.3901], ["N", 0.1667, 0.6667, 0.376], ["N", 0.3333, 1.0, 0.376], ["N", 0.1667, 0.1667, 0.376], ["N", 0.3333, 0.5, 0.376], ["N", 0.5, 0.8333, 0.376], ["N", 0.5, 0.3333, 0.376], ["N", 0.6667, 0.6667, 0.376], ["N", 0.8333, 1.0, 0.376], ["N", 0.6667, 0.1667, 0.376], ["N", 0.8333, 0.5, 0.376], ["N", 0.0, 0.8333, 0.376], ["N", 1.0, 0.3333, 0.376], ["H", 0.3333, 1.0, 0.3535], ["H", 0.1667, 0.1667, 0.3535], ["H", 0.3333, 0.5, 0.3535], ["H", 0.5, 0.8333, 0.3535], ["H", 0.6667, 0.6667, 0.3535], ["H", 0.6667, 0.1667, 0.3535], ["H", 0.8333, 0.5, 0.3535], ["H", 0.0, 0.8333, 0.3535], ["H", 1.0, 0.3333, 0.3535], ["Ga", 0.999, 0.5016, 0.9991], ["Ga", 0.1662, 0.8368, 0.0004], ["Ga", 0.0018, 0.002, 0.0032], ["Ga", 0.1658, 0.3396, 0.0003], ["Ga", 0.3314, 0.6703, 0.9973], ["Ga", 0.334, 0.1718, 0.0005], ["Ga", 0.497, 0.5019, 0.0016], ["Ga", 0.6643, 0.8332, 0.0004], ["Ga", 0.4963, 0.9988, 0.9982], ["Ga", 0.6661, 0.3355, 0.0003], ["Ga", 0.8298, 0.6667, 0.0006], ["Ga", 0.833, 0.1705, 0.0023], ["N", 0.1659, 0.67, 0.0134], ["N", 0.3333, 0.0041, 0.014], ["N", 0.1669, 0.1723, 0.0146], ["N", 0.3324, 0.5065, 0.0143], ["N", 0.4978, 0.8337, 0.0134], ["N", 0.499, 0.3353, 0.0149], ["N", 0.6634, 0.6684, 0.015], ["N", 0.8323, 0.0007, 0.0149], ["N", 0.6625, 0.1659, 0.0134], ["N", 0.8344, 0.5013, 0.0144], ["N", 0.998, 0.8326, 0.0146], ["N", 0.9995, 0.3366, 0.0148], ["Ga", 0.167, 0.6669, 0.0566], ["Ga", 0.3338, 0.0007, 0.057], ["Ga", 0.1675, 0.1682, 0.0576], ["Ga", 0.3334, 0.5017, 0.0571], ["Ga", 0.4991, 0.8329, 0.0566], ["Ga", 0.5, 0.3334, 0.0576], ["Ga", 0.6663, 0.6671, 0.0576], ["Ga", 0.8327, 0.9996, 0.0578], ["Ga", 0.6652, 0.1661, 0.057], ["Ga", 0.834, 0.5001, 0.0571], ["Ga", 0.9998, 0.8325, 0.0576], ["Ga", 0.0006, 0.3343, 0.0575], ["N", 0.0, 0.5, 0.0715], ["N", 0.1667, 0.8333, 0.0715], ["N", 0.0, 0.0, 0.0715], ["N", 0.1667, 0.3333, 0.0715], ["N", 0.3333, 0.6667, 0.0715], ["N", 0.3333, 0.1667, 0.0715], ["N", 0.5, 0.5, 0.0715], ["N", 0.6667, 0.8333, 0.0715], ["N", 0.5, 0.0, 0.0715], ["N", 0.6667, 0.3333, 0.0715], ["N", 0.8333, 0.6667, 0.0715], ["N", 0.8333, 0.1667, 0.0715], ["Ga", 0.0, 0.5, 0.1147], ["Ga", 0.1667, 0.8333, 0.1147], ["Ga", 0.0, 0.0, 0.1147], ["Ga", 0.1667, 0.3333, 0.1147], ["Ga", 0.3333, 0.6667, 0.1147], ["Ga", 0.3333, 0.1667, 0.1147], ["Ga", 0.5, 0.5, 0.1147], ["Ga", 0.6667, 0.8333, 0.1147], ["Ga", 0.5, 0.0, 0.1147], ["Ga", 0.6667, 0.3333, 0.1147], ["Ga", 0.8333, 0.6667, 0.1147], ["Ga", 0.8333, 0.1667, 0.1147], ["N", 0.1667, 0.6667, 0.1288], ["N", 0.3333, 1.0, 0.1288], ["N", 0.1667, 0.1667, 0.1288], ["N", 0.3333, 0.5, 0.1288], ["N", 0.5, 0.8333, 0.1288], ["N", 0.5, 0.3333, 0.1288], ["N", 0.6667, 0.6667, 0.1288], ["N", 0.8333, 1.0, 0.1288], ["N", 0.6667, 0.1667, 0.1288], ["N", 0.8333, 0.5, 0.1288], ["N", 0.0, 0.8333, 0.1288], ["N", 1.0, 0.3333, 0.1288], ["Ga", 0.1667, 0.6667, 0.172], ["Ga", 0.3333, 1.0, 0.172], ["Ga", 0.1667, 0.1667, 0.172], ["Ga", 0.3333, 0.5, 0.172], ["Ga", 0.5, 0.8333, 0.172], ["Ga", 0.5, 0.3333, 0.172], ["Ga", 0.6667, 0.6667, 0.172], ["Ga", 0.8333, 1.0, 0.172], ["Ga", 0.6667, 0.1667, 0.172], ["Ga", 0.8333, 0.5, 0.172], ["Ga", 0.0, 0.8333, 0.172], ["Ga", 1.0, 0.3333, 0.172], ["N", 0.0, 0.5, 0.1862], ["N", 0.1667, 0.8333, 0.1862], ["N", 0.0, 0.0, 0.1862], ["N", 0.1667, 0.3333, 0.1862], ["N", 0.3333, 0.6667, 0.1862], ["N", 0.3333, 0.1667, 0.1862], ["N", 0.5, 0.5, 0.1862], ["N", 0.6667, 0.8333, 0.1862], ["N", 0.5, 0.0, 0.1862], ["N", 0.6667, 0.3333, 0.1862], ["N", 0.8333, 0.6667, 0.1862], ["N", 0.8333, 0.1667, 0.1862], ["Ga", 0.0, 0.5, 0.2294], ["Ga", 0.1667, 0.8333, 0.2294], ["Ga", 0.0, 0.0, 0.2294], ["Ga", 0.1667, 0.3333, 0.2294], ["Ga", 0.3333, 0.6667, 0.2294], ["Ga", 0.3333, 0.1667, 0.2294], ["Ga", 0.5, 0.5, 0.2294], ["Ga", 0.6667, 0.8333, 0.2294], ["Ga", 0.5, 0.0, 0.2294], ["Ga", 0.6667, 0.3333, 0.2294], ["Ga", 0.8333, 0.6667, 0.2294], ["Ga", 0.8333, 0.1667, 0.2294], ["N", 0.1667, 0.6667, 0.2435], ["N", 0.3333, 1.0, 0.2435], ["N", 0.1667, 0.1667, 0.2435], ["N", 0.3333, 0.5, 0.2435], ["N", 0.5, 0.8333, 0.2435], ["N", 0.5, 0.3333, 0.2435], ["N", 0.6667, 0.6667, 0.2435], ["N", 0.8333, 1.0, 0.2435], ["N", 0.6667, 0.1667, 0.2435], ["N", 0.8333, 0.5, 0.2435], ["N", 0.0, 0.8333, 0.2435], ["N", 1.0, 0.3333, 0.2435], ["H", 0.3333, 1.0, 0.266], ["H", 0.1667, 0.1667, 0.266], ["H", 0.3333, 0.5, 0.266], ["H", 0.5, 0.8333, 0.266], ["H", 0.6667, 0.6667, 0.266], ["H", 0.6667, 0.1667, 0.266], ["H", 0.8333, 0.5, 0.266], ["H", 0.0, 0.8333, 0.266], ["H", 1.0, 0.3333, 0.266], ["O", 0.1707, 0.8128, 0.6606], ["O", 0.4616, 0.2678, 0.7068], ["O", 0.3165, 0.6824, 0.6607], ["O", 0.847, 0.7753, 0.8595], ["O", 0.0176, 0.4966, 0.959], ["O", 0.4866, 0.4838, 0.9606], ["Ti", 0.8467, 0.0716, 0.8273], ["O", 0.2217, 0.1619, 0.8676], ["O", 0.8777, 0.6502, 0.7471], ["O", 0.4669, 0.849, 0.9], ["O", 0.8486, 0.1635, 0.9617], ["O", 0.9965, 0.9089, 0.7755], ["Ti", 0.6633, 0.4958, 0.9424], ["O", 0.2169, 0.2765, 0.7031], ["O", 0.9618, 0.0616, 0.74], ["Ta", 0.2519, 0.5835, 0.7433], ["Ti", 0.6232, 0.4107, 0.8811], ["O", 0.9851, 0.4848, 0.6574], ["Ta", 0.3284, 0.3666, 0.9332], ["Ta", 0.5817, 0.567, 0.755], ["O", 0.1199, 0.9992, 0.7044], ["O", 0.0282, 0.4067, 0.8959], ["O", 0.753, 0.5225, 0.9067], ["Ti", 0.3542, 0.847, 0.9304], ["O", 0.4102, 0.5162, 0.7357], ["Ta", 0.8366, 0.598, 0.7048], ["O", 0.3535, 0.1379, 0.6567], ["O", 0.6863, 0.8593, 0.9594], ["Ti", 0.1865, 0.885, 0.6997], ["O", 0.1356, 0.6387, 0.7639], ["O", 0.3113, 0.1794, 0.9596], ["O", 0.4465, 0.9923, 0.851], ["O", 0.1215, 0.385, 0.7576], ["Ti", 0.1199, 0.0281, 0.7452], ["O", 0.5161, 0.9991, 0.6574], ["Ta", 0.312, 0.0704, 0.8549], ["O", 0.4876, 0.3841, 0.9105], ["O", 0.8728, 0.0529, 0.9052], ["Ti", 0.4859, 0.8414, 0.8607], ["O", 0.8415, 0.2397, 0.8362], ["O", 0.959, 0.5779, 0.8614], ["O", 0.6601, 0.2922, 0.6585], ["Ti", 0.0216, 0.75, 0.7714], ["O", 0.3319, 0.6119, 0.7838], ["Ta", 0.1879, 0.0135, 0.935], ["O", 0.1436, 0.5063, 0.7071], ["Ti", 0.1328, 0.6107, 0.6781], ["O", 0.3672, 0.7356, 0.7188], ["O", 0.5817, 0.6056, 0.7958], ["O", 0.7896, 0.648, 0.9616], ["Ta", 0.6349, 0.1679, 0.8459], ["O", 0.8573, 0.1877, 0.6578], ["O", 0.1697, 0.1883, 0.919], ["O", 0.4529, 0.457, 0.6628], ["Ti", 0.4825, 0.1489, 0.6815], ["O", 0.6637, 0.002, 0.8465], ["O", 0.6508, 0.1745, 0.7058], ["Ta", 0.2034, 0.6289, 0.8088], ["O", 0.7753, 0.8817, 0.8106], ["O", 0.6612, 0.3531, 0.9605], ["Ti", 0.818, 0.9214, 0.7704], ["O", 0.0052, 0.0505, 0.6592], ["O", 0.324, 0.7262, 0.8394], ["O", 0.9314, 0.2393, 0.7091], ["O", 0.1063, 0.7378, 0.8091], ["O", 0.2806, 0.1662, 0.7606], ["Ta", 0.4482, 0.1989, 0.7805], ["Ta", 0.0496, 0.2103, 0.6807], ["O", 0.5007, 0.2207, 0.8665], ["O", 0.3119, 0.6794, 0.9563], ["O", 0.7125, 0.7616, 0.75], ["O", 0.1617, 0.8789, 0.7455], ["O", 0.4818, 0.0751, 0.7594], ["O", 0.5684, 0.7337, 0.852], ["O", 0.9719, 0.0794, 0.8507], ["Ta", 0.4898, 0.8503, 0.6843], ["O", 0.0376, 0.9322, 0.9057], ["Ta", 0.8466, 0.0121, 0.9449], ["O", 0.8299, 0.6514, 0.6653], ["Ta", 0.6863, 0.688, 0.8314], ["O", 0.0502, 0.6911, 0.7042], ["O", 0.6218, 0.9443, 0.713], ["Ti", 0.7964, 0.2825, 0.6826], ["O", 0.6918, 0.9823, 0.7668], ["O", 0.3782, 0.9694, 0.7014], ["O", 0.6261, 0.5106, 0.8497], ["O", 0.6429, 0.5389, 0.7154], ["Ta", 0.9794, 0.7357, 0.8435], ["Ta", 0.1488, 0.5262, 0.9298], ["O", 0.3297, 0.1189, 0.8149], ["O", 0.2963, 0.4877, 0.9114], ["Ti", 0.9475, 0.406, 0.8619], ["Ti", 0.4108, 0.3941, 0.6995], ["O", 0.7911, 0.2422, 0.7558], ["O", 0.8351, 0.4359, 0.7063], ["O", 0.1934, 0.3806, 0.9604], ["O", 0.172, 0.8707, 0.9598], ["O", 0.4644, 0.9645, 0.9585], ["O", 0.1512, 0.8898, 0.8555], ["O", 0.1841, 0.6904, 0.9126], ["O", 0.554, 0.3849, 0.7679], ["O", 0.9358, 0.1363, 0.7909], ["Ti", 0.6332, 0.0733, 0.7425], ["Ti", 0.0446, 0.0796, 0.8879], ["O", 0.7472, 0.3293, 0.8718], ["O", 0.1442, 0.3518, 0.6546], ["O", 0.8615, 0.6849, 0.809], ["O", 0.5984, 0.2185, 0.8099], ["O", 0.3113, 0.9971, 0.9098], ["Ta", 0.952, 0.2282, 0.7534], ["O", 0.6013, 0.8052, 0.661], ["O", 0.0007, 0.0021, 0.9614], ["O", 0.0805, 0.4682, 0.8283]]}, "structure_after_r2scan": {"lattice_angstrom": [[9.567, 5.524, 0.0], [-9.567, 5.524, 0.0], [0.0, 0.0, 45.288]], "sites_fractional": [["Ga", 0.9951, 0.4923, 0.6176], ["Ga", 0.1692, 0.8296, 0.6221], ["Ga", 0.0001, 0.0014, 0.6212], ["Ga", 0.1656, 0.3328, 0.6153], ["Ga", 0.3307, 0.6625, 0.6185], ["Ga", 0.3328, 0.1617, 0.6176], ["Ga", 0.4954, 0.493, 0.6221], ["Ga", 0.6575, 0.828, 0.6223], ["Ga", 0.4993, 0.9965, 0.616], ["Ga", 0.6647, 0.327, 0.6182], ["Ga", 0.8312, 0.6619, 0.6238], ["Ga", 0.834, 0.1634, 0.6171], ["N", 0.1629, 0.6619, 0.6054], ["N", 0.3296, 0.993, 0.6043], ["N", 0.1666, 0.1638, 0.6047], ["N", 0.3362, 0.4997, 0.6049], ["N", 0.4964, 0.8276, 0.6042], ["N", 0.5002, 0.3319, 0.6054], ["N", 0.6645, 0.6629, 0.6087], ["N", 0.8284, 0.9912, 0.6065], ["N", 0.6672, 0.1629, 0.6036], ["N", 0.8298, 0.4983, 0.6059], ["N", 0.9994, 0.831, 0.6089], ["N", 0.9976, 0.3302, 0.6026], ["Ga", 0.1665, 0.6668, 0.5624], ["Ga", 0.332, 0.9983, 0.5618], ["Ga", 0.1663, 0.1655, 0.5619], ["Ga", 0.335, 0.5009, 0.562], ["Ga", 0.5001, 0.8323, 0.5618], ["Ga", 0.5003, 0.334, 0.5623], ["Ga", 0.6666, 0.6662, 0.5641], ["Ga", 0.8323, 0.9978, 0.5629], ["Ga", 0.667, 0.1666, 0.5612], ["Ga", 0.8327, 0.5006, 0.5626], ["Ga", 0.9999, 0.8327, 0.564], ["Ga", 0.9994, 0.3334, 0.5607], ["N", 0.0, 0.5, 0.5481], ["N", 0.1667, 0.8333, 0.5481], ["N", 0.0, 0.0, 0.5481], ["N", 0.1667, 0.3333, 0.5481], ["N", 0.3333, 0.6667, 0.5481], ["N", 0.3333, 0.1667, 0.5481], ["N", 0.5, 0.5, 0.5481], ["N", 0.6667, 0.8333, 0.5481], ["N", 0.5, 0.0, 0.5481], ["N", 0.6667, 0.3333, 0.5481], ["N", 0.8333, 0.6667, 0.5481], ["N", 0.8333, 0.1667, 0.5481], ["Ga", 0.0, 0.5, 0.5048], ["Ga", 0.1667, 0.8333, 0.5048], ["Ga", 0.0, 0.0, 0.5048], ["Ga", 0.1667, 0.3333, 0.5048], ["Ga", 0.3333, 0.6667, 0.5048], ["Ga", 0.3333, 0.1667, 0.5048], ["Ga", 0.5, 0.5, 0.5048], ["Ga", 0.6667, 0.8333, 0.5048], ["Ga", 0.5, 0.0, 0.5048], ["Ga", 0.6667, 0.3333, 0.5048], ["Ga", 0.8333, 0.6667, 0.5048], ["Ga", 0.8333, 0.1667, 0.5048], ["N", 0.1667, 0.6667, 0.4907], ["N", 0.3333, 1.0, 0.4907], ["N", 0.1667, 0.1667, 0.4907], ["N", 0.3333, 0.5, 0.4907], ["N", 0.5, 0.8333, 0.4907], ["N", 0.5, 0.3333, 0.4907], ["N", 0.6667, 0.6667, 0.4907], ["N", 0.8333, 1.0, 0.4907], ["N", 0.6667, 0.1667, 0.4907], ["N", 0.8333, 0.5, 0.4907], ["N", 0.0, 0.8333, 0.4907], ["N", 1.0, 0.3333, 0.4907], ["Ga", 0.1667, 0.6667, 0.4475], ["Ga", 0.3333, 1.0, 0.4475], ["Ga", 0.1667, 0.1667, 0.4475], ["Ga", 0.3333, 0.5, 0.4475], ["Ga", 0.5, 0.8333, 0.4475], ["Ga", 0.5, 0.3333, 0.4475], ["Ga", 0.6667, 0.6667, 0.4475], ["Ga", 0.8333, 1.0, 0.4475], ["Ga", 0.6667, 0.1667, 0.4475], ["Ga", 0.8333, 0.5, 0.4475], ["Ga", 0.0, 0.8333, 0.4475], ["Ga", 1.0, 0.3333, 0.4475], ["N", 0.0, 0.5, 0.4334], ["N", 0.1667, 0.8333, 0.4334], ["N", 0.0, 0.0, 0.4334], ["N", 0.1667, 0.3333, 0.4334], ["N", 0.3333, 0.6667, 0.4334], ["N", 0.3333, 0.1667, 0.4334], ["N", 0.5, 0.5, 0.4334], ["N", 0.6667, 0.8333, 0.4334], ["N", 0.5, 0.0, 0.4334], ["N", 0.6667, 0.3333, 0.4334], ["N", 0.8333, 0.6667, 0.4334], ["N", 0.8333, 0.1667, 0.4334], ["Ga", 0.0, 0.5, 0.3901], ["Ga", 0.1667, 0.8333, 0.3901], ["Ga", 0.0, 0.0, 0.3901], ["Ga", 0.1667, 0.3333, 0.3901], ["Ga", 0.3333, 0.6667, 0.3901], ["Ga", 0.3333, 0.1667, 0.3901], ["Ga", 0.5, 0.5, 0.3901], ["Ga", 0.6667, 0.8333, 0.3901], ["Ga", 0.5, 0.0, 0.3901], ["Ga", 0.6667, 0.3333, 0.3901], ["Ga", 0.8333, 0.6667, 0.3901], ["Ga", 0.8333, 0.1667, 0.3901], ["N", 0.1667, 0.6667, 0.376], ["N", 0.3333, 1.0, 0.376], ["N", 0.1667, 0.1667, 0.376], ["N", 0.3333, 0.5, 0.376], ["N", 0.5, 0.8333, 0.376], ["N", 0.5, 0.3333, 0.376], ["N", 0.6667, 0.6667, 0.376], ["N", 0.8333, 1.0, 0.376], ["N", 0.6667, 0.1667, 0.376], ["N", 0.8333, 0.5, 0.376], ["N", 0.0, 0.8333, 0.376], ["N", 1.0, 0.3333, 0.376], ["H", 0.3333, 1.0, 0.3535], ["H", 0.1667, 0.1667, 0.3535], ["H", 0.3333, 0.5, 0.3535], ["H", 0.5, 0.8333, 0.3535], ["H", 0.6667, 0.6667, 0.3535], ["H", 0.6667, 0.1667, 0.3535], ["H", 0.8333, 0.5, 0.3535], ["H", 0.0, 0.8333, 0.3535], ["H", 1.0, 0.3333, 0.3535], ["Ga", 0.0027, 0.5034, 0.9991], ["Ga", 0.1689, 0.8384, 0.0005], ["Ga", 0.0048, 0.0036, 0.0031], ["Ga", 0.1692, 0.3412, 1.0], ["Ga", 0.3355, 0.6725, 0.9978], ["Ga", 0.3372, 0.1729, 0.0007], ["Ga", 0.5001, 0.5034, 0.0017], ["Ga", 0.6682, 0.8356, 0.9996], ["Ga", 0.4991, 0.0007, 0.9982], ["Ga", 0.6691, 0.3376, 0.0001], ["Ga", 0.8326, 0.6682, 0.0007], ["Ga", 0.8364, 0.172, 0.0018], ["N", 0.1694, 0.6719, 0.0134], ["N", 0.3361, 0.0053, 0.0141], ["N", 0.17, 0.1739, 0.0145], ["N", 0.3354, 0.5078, 0.0143], ["N", 0.5021, 0.8361, 0.0132], ["N", 0.5023, 0.337, 0.0149], ["N", 0.6664, 0.6705, 0.0148], ["N", 0.8353, 0.0024, 0.0148], ["N", 0.666, 0.1678, 0.0131], ["N", 0.8376, 0.5029, 0.0142], ["N", 0.0008, 0.8343, 0.0146], ["N", 0.0027, 0.338, 0.0146], ["Ga", 0.1673, 0.6671, 0.0567], ["Ga", 0.3342, 0.0008, 0.0571], ["Ga", 0.1677, 0.1685, 0.0575], ["Ga", 0.3337, 0.5017, 0.0572], ["Ga", 0.4999, 0.8333, 0.0565], ["Ga", 0.5003, 0.3336, 0.0576], ["Ga", 0.6666, 0.6675, 0.0575], ["Ga", 0.8329, 0.9997, 0.0577], ["Ga", 0.6657, 0.1664, 0.0568], ["Ga", 0.8343, 0.5003, 0.0571], ["Ga", 0.0001, 0.8327, 0.0576], ["Ga", 0.0009, 0.3345, 0.0574], ["N", 0.0, 0.5, 0.0715], ["N", 0.1667, 0.8333, 0.0715], ["N", 0.0, 0.0, 0.0715], ["N", 0.1667, 0.3333, 0.0715], ["N", 0.3333, 0.6667, 0.0715], ["N", 0.3333, 0.1667, 0.0715], ["N", 0.5, 0.5, 0.0715], ["N", 0.6667, 0.8333, 0.0715], ["N", 0.5, 0.0, 0.0715], ["N", 0.6667, 0.3333, 0.0715], ["N", 0.8333, 0.6667, 0.0715], ["N", 0.8333, 0.1667, 0.0715], ["Ga", 0.0, 0.5, 0.1147], ["Ga", 0.1667, 0.8333, 0.1147], ["Ga", 0.0, 0.0, 0.1147], ["Ga", 0.1667, 0.3333, 0.1147], ["Ga", 0.3333, 0.6667, 0.1147], ["Ga", 0.3333, 0.1667, 0.1147], ["Ga", 0.5, 0.5, 0.1147], ["Ga", 0.6667, 0.8333, 0.1147], ["Ga", 0.5, 0.0, 0.1147], ["Ga", 0.6667, 0.3333, 0.1147], ["Ga", 0.8333, 0.6667, 0.1147], ["Ga", 0.8333, 0.1667, 0.1147], ["N", 0.1667, 0.6667, 0.1288], ["N", 0.3333, 1.0, 0.1288], ["N", 0.1667, 0.1667, 0.1288], ["N", 0.3333, 0.5, 0.1288], ["N", 0.5, 0.8333, 0.1288], ["N", 0.5, 0.3333, 0.1288], ["N", 0.6667, 0.6667, 0.1288], ["N", 0.8333, 1.0, 0.1288], ["N", 0.6667, 0.1667, 0.1288], ["N", 0.8333, 0.5, 0.1288], ["N", 0.0, 0.8333, 0.1288], ["N", 1.0, 0.3333, 0.1288], ["Ga", 0.1667, 0.6667, 0.172], ["Ga", 0.3333, 1.0, 0.172], ["Ga", 0.1667, 0.1667, 0.172], ["Ga", 0.3333, 0.5, 0.172], ["Ga", 0.5, 0.8333, 0.172], ["Ga", 0.5, 0.3333, 0.172], ["Ga", 0.6667, 0.6667, 0.172], ["Ga", 0.8333, 1.0, 0.172], ["Ga", 0.6667, 0.1667, 0.172], ["Ga", 0.8333, 0.5, 0.172], ["Ga", 0.0, 0.8333, 0.172], ["Ga", 1.0, 0.3333, 0.172], ["N", 0.0, 0.5, 0.1862], ["N", 0.1667, 0.8333, 0.1862], ["N", 0.0, 0.0, 0.1862], ["N", 0.1667, 0.3333, 0.1862], ["N", 0.3333, 0.6667, 0.1862], ["N", 0.3333, 0.1667, 0.1862], ["N", 0.5, 0.5, 0.1862], ["N", 0.6667, 0.8333, 0.1862], ["N", 0.5, 0.0, 0.1862], ["N", 0.6667, 0.3333, 0.1862], ["N", 0.8333, 0.6667, 0.1862], ["N", 0.8333, 0.1667, 0.1862], ["Ga", 0.0, 0.5, 0.2294], ["Ga", 0.1667, 0.8333, 0.2294], ["Ga", 0.0, 0.0, 0.2294], ["Ga", 0.1667, 0.3333, 0.2294], ["Ga", 0.3333, 0.6667, 0.2294], ["Ga", 0.3333, 0.1667, 0.2294], ["Ga", 0.5, 0.5, 0.2294], ["Ga", 0.6667, 0.8333, 0.2294], ["Ga", 0.5, 0.0, 0.2294], ["Ga", 0.6667, 0.3333, 0.2294], ["Ga", 0.8333, 0.6667, 0.2294], ["Ga", 0.8333, 0.1667, 0.2294], ["N", 0.1667, 0.6667, 0.2435], ["N", 0.3333, 1.0, 0.2435], ["N", 0.1667, 0.1667, 0.2435], ["N", 0.3333, 0.5, 0.2435], ["N", 0.5, 0.8333, 0.2435], ["N", 0.5, 0.3333, 0.2435], ["N", 0.6667, 0.6667, 0.2435], ["N", 0.8333, 1.0, 0.2435], ["N", 0.6667, 0.1667, 0.2435], ["N", 0.8333, 0.5, 0.2435], ["N", 0.0, 0.8333, 0.2435], ["N", 1.0, 0.3333, 0.2435], ["H", 0.3333, 1.0, 0.266], ["H", 0.1667, 0.1667, 0.266], ["H", 0.3333, 0.5, 0.266], ["H", 0.5, 0.8333, 0.266], ["H", 0.6667, 0.6667, 0.266], ["H", 0.6667, 0.1667, 0.266], ["H", 0.8333, 0.5, 0.266], ["H", 0.0, 0.8333, 0.266], ["H", 1.0, 0.3333, 0.266], ["O", 0.1857, 0.8074, 0.6623], ["O", 0.4803, 0.273, 0.7069], ["O", 0.3196, 0.6678, 0.66], ["O", 0.8567, 0.7708, 0.858], ["O", 0.0289, 0.5025, 0.9591], ["O", 0.4946, 0.4872, 0.9608], ["Ti", 0.8634, 0.0676, 0.8282], ["O", 0.244, 0.1737, 0.8693], ["O", 0.8734, 0.6417, 0.7464], ["O", 0.4824, 0.8553, 0.9002], ["O", 0.8582, 0.1654, 0.9614], ["O", 0.0044, 0.8993, 0.776], ["Ti", 0.6708, 0.501, 0.9424], ["O", 0.233, 0.2729, 0.7032], ["O", 0.989, 0.0639, 0.7419], ["Ta", 0.2317, 0.5639, 0.7426], ["Ti", 0.6365, 0.4152, 0.8811], ["O", 0.9845, 0.4766, 0.6586], ["Ta", 0.3388, 0.3704, 0.9329], ["Ta", 0.5776, 0.566, 0.7555], ["O", 0.1362, 0.988, 0.7058], ["O", 0.0428, 0.4132, 0.8969], ["O", 0.7623, 0.5316, 0.9067], ["Ti", 0.3673, 0.8507, 0.9301], ["O", 0.4078, 0.5215, 0.7351], ["Ta", 0.8324, 0.5879, 0.7042], ["O", 0.3584, 0.1455, 0.6567], ["O", 0.696, 0.8633, 0.9586], ["Ti", 0.1947, 0.8654, 0.7033], ["O", 0.1118, 0.6097, 0.7645], ["O", 0.3211, 0.1819, 0.9597], ["O", 0.4625, 0.9956, 0.8513], ["O", 0.1132, 0.3748, 0.7577], ["Ti", 0.1346, 0.0193, 0.7461], ["O", 0.5062, 0.9941, 0.6565], ["Ta", 0.3308, 0.0776, 0.8581], ["O", 0.4964, 0.3869, 0.9103], ["O", 0.8871, 0.0605, 0.9042], ["Ti", 0.4997, 0.8461, 0.8606], ["O", 0.8646, 0.2339, 0.8426], ["O", 0.9878, 0.5931, 0.862], ["O", 0.6637, 0.2857, 0.6582], ["Ti", 0.0143, 0.7284, 0.772], ["O", 0.337, 0.6239, 0.7802], ["Ta", 0.1975, 0.0175, 0.935], ["O", 0.139, 0.4704, 0.7053], ["Ti", 0.139, 0.5979, 0.6801], ["O", 0.2943, 0.7208, 0.7133], ["O", 0.5831, 0.6065, 0.7964], ["O", 0.7968, 0.6528, 0.9615], ["Ta", 0.6552, 0.1717, 0.8474], ["O", 0.8638, 0.186, 0.657], ["O", 0.1791, 0.1914, 0.9196], ["O", 0.4647, 0.4607, 0.6626], ["Ti", 0.4849, 0.1493, 0.6808], ["O", 0.6762, 0.9997, 0.8458], ["O", 0.6549, 0.1498, 0.7032], ["Ta", 0.2141, 0.6314, 0.8088], ["O", 0.7799, 0.8785, 0.8096], ["O", 0.6681, 0.3575, 0.9602], ["Ti", 0.8397, 0.9165, 0.77], ["O", 0.0177, 0.0516, 0.6607], ["O", 0.3422, 0.7273, 0.8384], ["O", 0.9286, 0.2197, 0.7093], ["O", 0.1287, 0.747, 0.8088], ["O", 0.2975, 0.1516, 0.7622], ["Ta", 0.4671, 0.201, 0.7825], ["Ta", 0.0645, 0.2117, 0.6822], ["O", 0.5243, 0.2175, 0.8709], ["O", 0.3252, 0.6848, 0.9566], ["O", 0.7172, 0.7584, 0.7514], ["O", 0.163, 0.8591, 0.747], ["O", 0.4982, 0.0697, 0.763], ["O", 0.5815, 0.7333, 0.8536], ["O", 0.9923, 0.061, 0.849], ["Ta", 0.4684, 0.8419, 0.6828], ["O", 0.0474, 0.9366, 0.9057], ["Ta", 0.8565, 0.0158, 0.944], ["O", 0.8232, 0.6406, 0.6648], ["Ta", 0.6921, 0.6866, 0.8317], ["O", 0.0389, 0.6707, 0.7032], ["O", 0.5631, 0.8901, 0.7185], ["Ti", 0.8028, 0.277, 0.6813], ["O", 0.7469, 0.0087, 0.7571], ["O", 0.3875, 0.9773, 0.7023], ["O", 0.6307, 0.5065, 0.8488], ["O", 0.6376, 0.5392, 0.7159], ["Ta", 0.9974, 0.7417, 0.8425], ["Ta", 0.1622, 0.5319, 0.9306], ["O", 0.3617, 0.1405, 0.8184], ["O", 0.3102, 0.4954, 0.9118], ["Ti", 0.9665, 0.4141, 0.8624], ["Ti", 0.4264, 0.3983, 0.6991], ["O", 0.7895, 0.2452, 0.7544], ["O", 0.8173, 0.4198, 0.7066], ["O", 0.2012, 0.3836, 0.9601], ["O", 0.1782, 0.8747, 0.96], ["O", 0.473, 0.9713, 0.9583], ["O", 0.1652, 0.902, 0.8543], ["O", 0.1982, 0.6973, 0.9131], ["O", 0.5574, 0.3866, 0.7687], ["O", 0.9447, 0.1397, 0.7931], ["Ti", 0.6299, 0.0612, 0.7395], ["Ti", 0.057, 0.0836, 0.8872], ["O", 0.7694, 0.3493, 0.8698], ["O", 0.152, 0.3491, 0.6548], ["O", 0.8768, 0.676, 0.8078], ["O", 0.6266, 0.2247, 0.8115], ["O", 0.3202, 0.0016, 0.909], ["Ta", 0.9378, 0.2133, 0.7535], ["O", 0.6007, 0.8162, 0.6617], ["O", 0.0085, 0.0058, 0.9614], ["O", 0.0947, 0.4695, 0.8284]]}, "definitions": "The barrier for holes is the channel's valence edge less the insulator's, and that for electrons is the insulator's conduction edge less the channel's. By our own rule, the glass's valence edge passes over one filled level for every 20 anions, which in oxides usually puts it 0.2 to 0.7 eV under the highest, and with nitrogen can put it further. Its conduction edge passes over up to as many empty levels that are spread over fewer than ten atoms.", "notes_on_the_results": {"known_limit": "Against 12 measured cases on GaN and SiC, ten of this method's conduction edges were within about 0.8 eV, as often high as low. MgO's was about 3 eV too low, and that of an oxide of Al and Ti 1.5 eV too high. So a change in the barrier for electrons between insulators was no better than predicting none. "}, "run_times": ["r²SCAN and HSE06 on the channel's crystal (4 atoms): 11 s on 16 vCPUs (Intel Xeon).", "melt, quench and vibrations of the glass with PET-MAD, 6 runs (104 atoms): 1,567 to 2,513 s each on 4 vCPUs (AMD EPYC).", "r²SCAN relaxation of the glass in the DFT code, 6 runs (104 atoms): 155 to 322 s each on 16 vCPUs (AMD EPYC, Intel Xeon).", "levels of the glass in the DFT code, once with HSE06 and twice with dielectric-dependent PBE0, 6 runs (104 atoms): 269 to 443 s each on 16 vCPUs (AMD EPYC, Intel Xeon).", "melt and quench of the insulator on the channel with PET-MAD, 10 runs (281 atoms): 1,079 to 3,515 s each on 16 vCPUs (AMD EPYC).", "r²SCAN relaxation of the stack in the DFT code, 10 runs (371 atoms): 347 to 838 s each on 16 vCPUs (AMD EPYC, Intel Xeon)."]}